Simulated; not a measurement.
{"formula": "Ca2PtSn2", "space_group": "C2/m", "property": "relaxed structure and formation energy", "method": {"name": "r²SCAN", "program": "our DFT code", "known_error": "On alloys and other crystals with few anions or none in our tests, it missed measured formation enthalpies by 0.05 eV per atom and volumes by 1.5% on average. Its competing phases and elements may have used any of our builds. Put on one zero, their energies agreed within 0.13 meV per atom in nine of ten, but about one magnetic run in fifty ended in another state."}, "notes": ["A learned potential took the relaxation's first steps, and DFT finished it. No distortion of lower symmetry was looked for, except any that an order of spins or orbitals brings, so the crystal may be unstable against one.", "The values with spin–orbit coupling rest on a further run, with no atom moved. All the others leave it out. In our tests on six compounds, our DFT code and VASP differed by 0.01 eV per atom on average in the coupling's effect on the formation energy.", "The hull is built from a list of measured and predicted phases of these elements, in the same method. Most of those were relaxed by a learned potential and then loosely by DFT, which in a few left the potential's cell as it was.", "In our tests the cohesive energies of 22 transition metals missed by 0.4 eV per atom on average, and a compound carries its elements' errors in proportion.", "The states at the Fermi level are averaged over about 0.1 eV.", "A label such as Ca1 counts that element's sites, in the structure's order.", "The formation energy is relative to fcc Ca, fcc Pt and grey Sn.", "Our list of phases has no other structure of this formula, so none was compared.", "r²SCAN puts grey tin, the reference for Sn, about 0.1 eV per atom too far below white tin, the metal (against the real difference in Mehl et al., arXiv:2010.07168). So a metal's formation energy can be about 0.1 eV too high for each Sn atom, as our fit to measured intermetallics also finds, with a wide scatter. That changes its energy above the hull only where elemental Sn is a competing phase."], "structure": {"cell": {"a": 11.127, "b": 4.611, "c": 11.156, "beta": 116.78}, "sites": [["Ca", "4i", 0.0021, 0, 0.3294], ["Ca", "4i", 0.1856, 0, 0.1161], ["Pt", "4i", 0.2789, 0, 0.661], ["Sn", "4i", 0.3439, 0, 0.4448], ["Sn", "4i", 0.4772, 0, 0.1184]], "relaxed_in": "r²SCAN", "before_relaxation": {"source": "a calculated one from the Open Quantum Materials Database", "space_group": "C2/m", "cell": {"a": 11.167, "b": 4.627, "c": 11.168, "beta": 116.55}, "sites": [["Ca", "4i", 0.0011, 0, 0.329], ["Ca", "4i", 0.1842, 0, 0.1154], ["Pt", "4i", 0.2798, 0, 0.6633], ["Sn", "4i", 0.3444, 0, 0.4451], ["Sn", "4i", 0.4749, 0, 0.1179]]}}, "values": {"formation_energy_eV_per_atom": -0.892, "energy_above_hull_meV_per_atom": 8, "cohesive_energy_eV_per_atom": 4.17, "band_gap_eV": 0.0, "states_at_fermi_level_per_eV_per_atom": 0.35, "unenhanced_sommerfeld_coefficient_mJ_per_K2_per_mol_of_atoms": 0.81, "density_g_per_cm3": 6.66, "volume_Å3_per_atom": 25.55, "magnetic_order": "none", "formation_energy_with_spin_orbit_eV_per_atom": -0.881, "band_gap_with_spin_orbit_eV": 0.0, "states_at_fermi_level_with_spin_orbit_per_eV_per_atom": 0.35, "dimensions_of_bonding": 3, "is_polar": false, "nearest_neighbours_Å": {"Pt–Sn": 2.67, "Ca–Pt": 3.18, "Ca–Sn": 3.22}, "neighbours": {"Ca1": "4 Pt (1 at 3.18, 2 at 3.32 and 1 at 3.59 Å), 7 Sn at 3.22 to 3.48 Å and 4 Ca (1 at 3.77, 1 at 3.83 and 2 at 3.98 Å)", "Ca2": "6 Sn (1 at 3.23, 3 at 3.28 and 2 at 3.34 Å), 2 Pt at 3.28 Å and 4 Ca (1 at 3.76, 1 at 3.77 and 2 at 3.98 Å)", "Pt": "4 Sn (2 at 2.67, 1 at 2.72 and 1 at 2.81 Å) and 6 Ca at 3.18 to 3.59 Å", "Sn1": "3 Pt (2 at 2.67 and 1 at 2.81 Å), 1 Sn at 3.12 Å and 6 Ca at 3.27 to 3.48 Å", "Sn2": "1 Pt at 2.72 Å, 1 Sn at 2.91 Å and 7 Ca at 3.22 to 3.34 Å"}, "lowest_mixture_of_other_formulas": [{"formula": "CaPtSn", "space_group": "Pnma", "share_of_atoms": 0.6, "formation_energy_eV_per_atom": -1.0, "structure_is_from": "the Materials Project"}, {"formula": "CaSn", "space_group": "Cmcm", "share_of_atoms": 0.4, "formation_energy_eV_per_atom": -0.75, "structure_is_from": "the Materials Project"}], "energy_above_that_mixture_meV_per_atom": 8}, "notes_on_the_results": {"notes": ["The relaxed crystal is itself among the listed phases, one from OQMD.", "No moments survive from a start with parallel spins."]}, "run_times": {"relaxation_and_ground_state": ["The learned potential PET-MAD, first guess at the structure, which DFT may not use (10 atoms): 15 s on 4 vCPUs (AMD EPYC).", "Our DFT code, r²SCAN single point, 2 runs (10 atoms): 14 s (128 k-points, light settings) and 15 s (40 k-points, spin-polarised) on 4 vCPUs (AMD EPYC).", "Our DFT code, r²SCAN single point, 2 runs (10 atoms): 9 s (128 k-points, spin-polarised, light settings) and 13 s (450 k-points) on 16 vCPUs (AMD EPYC).", "Our DFT code, r²SCAN relaxation (10 atoms, 192 k-points, 6 steps): 17 s on 16 vCPUs (AMD EPYC).", "Our DFT code, r²SCAN single point with band energies (10 atoms, 200 k-points, bands at 278 k-points): 26 s on 16 vCPUs (AMD EPYC).", "Our DFT code, r²SCAN single point with density of states (10 atoms, 100 k-points, 800-point k-mesh for the density of states): 14 s on 16 vCPUs (AMD EPYC).", "Our DFT code, r²SCAN+SOC single point with density of states (10 atoms, 100 k-points, 800-point k-mesh for the density of states): 51 s on 16 vCPUs (AMD EPYC).", "Together these used 38 vCPU-minutes."]}}